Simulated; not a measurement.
{"material": "amorphous Ga₅₉Al₂₃W₁₃Sn₅ oxide", "family": "amorphous oxide semiconductors", "design": {"base": "Ga", "second": "W", "second_percent": 13, "third": "Sn", "third_percent": 5, "fourth": "Al", "fourth_percent": 23}, "nominal_atomic_percent": {"Al": 8.46, "Ga": 21.69, "O": 63.24, "Sn": 1.84, "W": 4.78}, "method": "The learned potential PET-MAD-S 1.6 cooled 6 melts of about 100 atoms (starting temperature 2800 to 3200 K) at 61 to 71 K/ps, with its pressure corrected to DFT's, to 45% of their starting temperature, and then to 300 K in a few ps. r²SCAN+rVV10 then relaxed each glass's atoms and volume at 0 K. Springs kept the hot anions from pairing. So fast a quench leaves more disorder than a real glass has, and the composition may really crystallise or unmix. VASP then calculated the cells in r²SCAN+rVV10 at one k-point, without spin. A cell counts as relaxed if no force is over 0.15 eV/Å. A learned potential proposes how the ions follow a strain or a field, and directions in which it slides are pinned. That can leave one cell's modulus a fifth too high. The moduli are Voigt's averages, an upper bound. Neighbours are counted within 1.32 times the cation's usual distance to its three nearest anions, and their means are over the cations. The mean bond length averages each kind of bond's median. The formation energy is from the elements' crystals and molecules, whose runs had their own cutoff and k-meshes, with no correction. The electrons' responses are plain r²SCAN's. The spectrum is of independent electrons on a finer mesh, with the empty bands raised by HSE06's shift. Tauc's line is fitted where α is 30,000 to 200,000 per cm, and no gap is given where it ends well below the cells' lowest transitions. The index is at 633 nm, from ε∞ in a finite field, with that spectrum's dispersion.", "check_against_measurements": {"summary": "Against measurements on dense films and bulk glasses of oxides and oxynitrides, this method's mean error, and its root-mean-square error in a change, were: density 1% low and 5% (45 cases); Young's modulus 18% low and 21% (29 cases); index 1% high and 3% (34 cases); dielectric constant κ 3% low and 37% (76 cases); Tauc gap 13% low and 23% (31 cases, and 1 with no value). Over amorphous materials of all sorts, they were 1% high and 2% for 50 bond lengths, and 1% high and 13% for 53 coordination numbers. No formation energy or thermal conductivity was compared.", "properties": {"density": {"bar": "met", "least_change_taken_as_resolved": "12%"}, "Young's modulus": {"bar": "missed, with an error in a change of 21% (23% among films), against a bar of 11% and 64% for predicting no change", "least_change_taken_as_resolved": "26%"}, "refractive index": {"bar": "missed, with an error in a change of 4.1% among films, against a bar of 3.5% and 19% for predicting no change", "least_change_taken_as_resolved": "7%"}, "dielectric constant κ": {"bar": "missed, with an error in a change of 37% (45% among films), against a bar of 15% and 90% for predicting no change", "least_change_taken_as_resolved": "57%"}, "mean bond length": {"bar": "missed, with an error in a change of 2.7% among films, against a bar of 2% and 22% for predicting no change", "least_change_taken_as_resolved": "4%"}, "mean coordination number": {"bar": "missed, with an error in a change of 13% (15% among films), against a bar of 10% and 69% for predicting no change", "least_change_taken_as_resolved": "17%"}}}, "density_g_per_cm3": {"mean": 5.171, "standard_error": 0.044, "cells": 6}, "youngs_modulus_gpa": {"mean": 103.218, "standard_error": 4.166, "cells": 6}, "refractive_index": {"mean": 1.856, "standard_error": 0.005, "cells": 4}, "static_dielectric_constant": {"mean": 10.356, "standard_error": 0.106, "cells": 4}, "tauc_gap_ev": {"mean": 4.394, "standard_error": 0.045, "cells": 4}, "mean_coordination": {"mean": 4.718, "standard_error": 0.058, "cells": 6}, "mean_bond_length_angstrom": {"mean": 1.874, "standard_error": 0.006, "cells": 6}, "formation_energy_ev_per_atom": {"mean": -2.272, "standard_error": 0.007, "cells": 6}, "reuss_lower_bound_on_youngs_modulus_gpa": 96.394, "neighbours": {"Al": {"O": {"number": 4.64, "median_distance_angstrom": 1.817}}, "Ga": {"O": {"number": 4.6, "median_distance_angstrom": 1.891}}, "O": {"Al": {"number": 0.612, "median_distance_angstrom": 1.817}, "Ga": {"number": 1.578, "median_distance_angstrom": 1.891}, "Sn": {"number": 0.164, "median_distance_angstrom": 2.052}, "W": {"number": 0.385, "median_distance_angstrom": 1.818}}, "Sn": {"O": {"number": 5.636, "median_distance_angstrom": 2.052}}, "W": {"O": {"number": 5.034, "median_distance_angstrom": 1.818}}}, "spectrum": {"note": "Near and below the gap it includes the defect states that so fast a quench leaves.", "photon_energy_ev": [3.4, 3.9, 4.4, 4.9, 5.4, 5.9, 6.4, 6.9, 7.4], "epsilon_2": [0.0, 0.0, 0.048, 0.311, 1.124, 1.75, 2.376, 2.392, 2.3]}, "notes_on_the_results": {"remarks": ["HSE06's highest filled and lowest empty levels at Γ, which may be a defect's, lie 4.25, 4.06, 4.38, 4.28 eV apart in the cells. It puts the six levels on each side of the gap 1.17 eV further apart, on average, than r²SCAN does.", "Tauc's line is fitted to the cells' mean r²SCAN spectrum of independent electrons, raised by that much, where α is 30,000 to 200,000 cm⁻¹. α first reaches 10,000 cm⁻¹ at 4.60 eV and 100,000 cm⁻¹ at 5.25 eV.", "The cells' own indices are 1.862, 1.864, 1.858, 1.840, and those cells' mean density is 5.135 g/cm³."]}, "run_times": ["melt and quench on the learned potential PET-MAD-S 1.6 (with VASP's single points, to correct its pressure), 6 runs (97 to 101 atoms): 1,583 to 5,340 s each on 16 vCPUs (AMD EPYC, Intel Xeon).", "r²SCAN+rVV10 relaxation in VASP, 6 runs (97 to 101 atoms): 800 to 1,740 s each on 16 vCPUs (AMD EPYC, Intel Xeon).", "r²SCAN response to a field in VASP, 4 runs (97 to 101 atoms): 1,374 to 4,107 s each on 16 vCPUs (AMD EPYC, Intel Xeon).", "r²SCAN+rVV10 force constants in VASP, 4 runs (97 to 101 atoms): 1,014 to 1,884 s each on 16 vCPUs (AMD EPYC, Intel Xeon).", "r²SCAN+rVV10 elastic constants in VASP, 6 runs (97 to 101 atoms): 1,855 to 2,803 s each on 16 vCPUs (AMD EPYC).", "HSE06 levels in VASP, 4 runs (97 to 101 atoms): 244 to 358 s each on 16 vCPUs (AMD EPYC, Intel Xeon).", "r²SCAN optical spectrum in VASP, 4 runs (97 to 101 atoms): 1,705 to 2,801 s each on 16 vCPUs (AMD EPYC, Intel Xeon)."]}